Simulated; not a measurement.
{"step": "Me-amd* + N2H4* → HMe-amd* + NH2NH*", "abbreviations": {"HMe-amd": "N,N'-dimethylacetamidine, C4H10N2", "Me-amd": "N,N'-dimethylacetamidinate, C4H9N2"}, "face": "Ru(0001)", "about": "Part of a network of reactions for the thermal atomic layer deposition of Ru on itself. The slab was cut from the crystal at rev-vdW-DF2's lattice (a = 2.711, c = 4.276 Å), and is 6.4 Å thick, with its lowest 50% of atoms held. In rev-vdW-DF2's tests of this slab with Cl, CO and an adatom, a finer k-mesh than the energies' moved an energy of adsorption by up to 0.01 eV (0.5%), a wider cell (where the site was the same) by 0.01 eV (0.6%), and more held layers by 0.07 eV (3.3%), where the percentages are of those energies' mean size.", "method": "Plane-wave PAW DFT in our DFT code. rev-vdW-DF2 made the structures and vibrations, from starts that learned potentials proposed, and r²SCAN+rVV10, optB88-vdW and RPBE are single points on those structures. optB88-vdW is close kin to rev-vdW-DF2, so their agreement shows little, and RPBE has no dispersion, so it binds large fragments too weakly. A star marks what is adsorbed. Each fragment is alone in its cell on a clean face, where a film that grows is crowded and rough. Energies are electronic, with no zero-point energy unless they say so. The slab is Ru64, with its lowest 32 atoms held, in a cell of 1.02 nm² by 25 Å, with a dipole correction. Its k-mesh is 2×2 shifted for structures and 3×3 shifted for energies, which are extrapolated from a Gaussian smearing of 0.2 eV. Each energy had a search for lower electronic states. rev-vdW-DF2's also tested for a magnet, and the other methods have spin only where it found one. Wavenumbers are with the slab held still, so by the reduced mass the stretch of a bond to one of its atoms is too low, by up to about half where that atom is much the lighter. Reactants and products are each at their lowest found, and apart, from runs that aren't among those timed here. Atoms count as bonded within 1.22 times the sum of their covalent radii plus 0.1 Å, and hollows of different stacking aren't told apart.", "search": "The learned potential PET-MAD began 18 scans and 40 guesses with the bonds half made, and refined the lowest, which it also tried at 24 other places. Another learned potential climbed from 32 copies of the lowest tops. DFT tried 4 of the lowest paths, and a lower one may exist. Moves between sites and conformers are taken to be faster than the step. One calculator jumped between all these structures, which is the likely cause of any warning on its trajectory's energy.", "known_errors": ["Against 15 barriers of small molecules on Ru, Rh, Ir and NiAl, derived from measurements (three are those of functionals that match molecular beams, one of them RPBE), the mean absolute error was 0.41 eV (46% of the mean size) in rev-vdW-DF2, 0.50 (55%) in r²SCAN+rVV10, 0.35 (39%) in optB88-vdW and 0.16 (18%) in RPBE. On average rev-vdW-DF2 put the 7 from the gas 0.56 eV (77%) too low, the 5 splittings on the surface 0.29 eV (31%) too low and the 3 recombinations 0.28 eV (22%) too high. In rev-vdW-DF2, 29 differences between them of over 0.2 eV (0.87 on average) were 58% off, and 86% had the right sign. So rev-vdW-DF2 missed our pass mark (0.2 eV and 25%, with differences under 50% off and 85% right in sign). RPBE met it. Trends between faces are barely tested. No measured case had a halogen, a precursor or a large ligand, or was on Mo or a silicide.", "A random 162 steps were searched again on PET-MAD alone, about three times as hard and from another seed. In rev-vdW-DF2 its top was over 0.1 eV lower (about 14% of a typical barrier) in 24, and that much higher in 11. Only 10 of the lower ones were converged saddles that lead to the products, and those were at most 0.5 eV lower.", "As a test of the program alone, VASP made r²SCAN+rVV10 single points on the same structures for 1099 steps of smaller fragments without spin. Its barriers differed from our DFT code's by a mean 0.004 eV (0.6% of their mean size), and by at most 0.03."], "outcome": "The top is a saddle that was converged on DFT's forces, with a negative curvature along its mode. DFT relaxations from its two sides gave the structures before and after it. Those could stop at 0.05 eV/Å, so either may be a shelf and no true minimum.", "top_above_the_reactants_eV": {"rev-vdW-DF2": 0.53, "r²SCAN+rVV10": 0.57, "optB88-vdW": 0.57, "RPBE": 0.78, "range": "0.25 eV, 41% of their mean size (0.04 eV without RPBE)"}, "reaction_energy_eV": {"rev-vdW-DF2": -0.39, "r²SCAN+rVV10": -0.41, "optB88-vdW": -0.33, "RPBE": -0.19, "range": "0.22 eV, 67% of their mean size (0.08 eV without RPBE)", "signs": "agree"}, "rates": {"about": "By transition-state theory, at kT/h over the highest in free energy of the top and the two sides, with no tunnelling, diffusion or count of equivalent paths. Where two fragments meet, a constant is per site, and is to be multiplied by both coverages. The adsorbate's atoms vibrate harmonically on a rigid slab, with imaginary modes and those under 50 cm⁻¹ raised to that, which understates the entropy of what is loosely bound.", "°C": [200, 300, 400], "forward": {"rev-vdW-DF2_zero_point_change_to_the_top_eV": -0.14, "rev-vdW-DF2_prefactor_over_the_top_at_300_°C_per_s": "2.4e+11", "log10_rate_constant_per_s": {"rev-vdW-DF2": [7.2, 8.0, 8.5], "r²SCAN+rVV10": [6.7, 7.5, 8.1], "optB88-vdW": [6.8, 7.6, 8.2], "RPBE": [4.5, 5.7, 6.6], "range": [2.7, 2.3, 1.9], "range_without_RPBE": [0.5, 0.5, 0.4]}}, "backward": {"rev-vdW-DF2_zero_point_change_to_the_top_eV": -0.16, "rev-vdW-DF2_prefactor_over_the_top_at_300_°C_per_s": "9.1e+12", "log10_rate_constant_per_s": {"rev-vdW-DF2": [4.9, 6.3, 7.4], "r²SCAN+rVV10": [4.2, 5.8, 6.9], "optB88-vdW": [5.0, 6.5, 7.5], "RPBE": [4.3, 5.9, 7.0], "range": [0.8, 0.7, 0.6], "range_without_RPBE": [0.8, 0.7, 0.6]}}}, "in_rev-vdW-DF2": {"apart": {"Me-amd*": "N to 2 Ru; N to 1 Ru", "N2H4*": "N to 1 Ru (×2)", "HMe-amd*": "N to 2 Ru; C to 1 Ru; N to 1 Ru", "NH2NH*": "N to 2 Ru; N to 1 Ru"}, "along_the_path": {"before": {"eV_against_the_top_on_the_structures_mesh": -0.27, "parting_N19–H21_Å": 1.03, "forming_N11–H21_Å": 2.22, "bonded": "N to 2 Ru; N to 1 Ru (×3)"}, "top": {"eV_against_the_top_on_the_structures_mesh": 0.0, "parting_N19–H21_Å": 1.25, "forming_N11–H21_Å": 1.33, "bonded": "N to 2 Ru; C to 1 Ru; N to 1 Ru (×3)"}, "after": {"eV_against_the_top_on_the_structures_mesh": -0.16, "parting_N19–H21_Å": 1.72, "forming_N11–H21_Å": 1.06, "bonded": "N to 2 Ru; C to 1 Ru; N to 1 Ru (×3)"}}, "at_the_top": {"bonds_to_the_slab_Å": {"N5–Ru(s)": [2.13, 2.16], "C6–Ru(s)": [2.27], "N11–Ru(s)": [2.15], "N16–Ru(s)": [2.19], "N19–Ru(s)": [2.12]}, "own_bonds_Å": {"C1–N5": 1.47, "N5–C6": 1.43, "C6–C7": 1.52, "C6–N11": 1.39, "N11–C12": 1.46, "N16–N19": 1.46, "N11–H21": 1.33, "N19–H21": 1.25}, "bader_charge_e": -0.55, "bader_charges_e": {"C1": 0.31, "N5": -1.0, "C6": 0.63, "C7": 0.01, "N11": -1.06, "C12": 0.31, "N16": -0.69, "N19": -0.74}, "work_function_eV": {"clean": 5.3, "with_it": 3.4}, "d_band_centre_of_the_bonded_atoms_when_clean_eV": -1.46, "largest_move_of_a_slab_atom_Å": 0.16, "wavenumbers_cm-1": "1023i 89 113 120 149 158 202 213 222 241 254 268 289 318 333 355 365 446 468 492 501 544 600 686 753 877 921 996 1014 1046 1055 1076 1082 1086 1124 1137 1209 1263 1305 1343 1382 1389 1397 1409 1416 1423 1427 1438 1445 1532 1626 2851 2882 2887 2913 2951 2969 2969 2985 3024 3278 3343 3374", "structure_Å": "C1 0.00 0.00 2.81; H2 0.61 -0.80 3.27; H3 -0.61 0.47 3.61; H4 0.69 0.76 2.41; N5 -0.87 -0.50 1.73; C6 -1.78 -1.54 2.11; C7 -1.24 -2.65 2.99; H8 -1.31 -2.36 4.06; H9 -0.19 -2.87 2.75; H10 -1.81 -3.58 2.86; N11 -3.10 -1.18 2.24; C12 -4.00 -1.99 3.06; H13 -3.97 -3.06 2.79; H14 -5.03 -1.64 2.88; H15 -3.76 -1.88 4.13; N16 -3.18 2.44 2.12; H17 -2.28 2.23 2.57; H18 -3.66 3.17 2.66; N19 -3.98 1.22 2.06; H20 -4.86 1.38 2.56; H21 -3.44 0.11 2.29; Ru(s) -1.47 0.69 0.03; Ru(s) -0.14 -1.56 0.03; Ru(s) -2.92 -1.65 0.15; Ru(s) -2.89 3.06 0.04; Ru(s) -4.27 0.79 0.00"}}, "run_times": ["a search for a fragment's poses with the learned potential PET-MAD (79 atoms): 188 s on 16 vCPUs (AMD EPYC).", "a search for a step's saddles with the learned potential PET-MAD (85 atoms): 1,715 s on 16 vCPUs (AMD EPYC).", "rev-vdW-DF2 search for a saddle and its ends in our DFT code, with the learned potential PET-MAD choosing the steps, 2 runs (85 atoms): 498 to 1,105 s each on 16 vCPUs (AMD EPYC).", "rev-vdW-DF2 relaxation of a slab in our DFT code (64 atoms): 29 s on 16 vCPUs (AMD EPYC).", "rev-vdW-DF2 single point on a slab in our DFT code, with a search for lower electronic states, 3 runs (64 to 85 atoms): 18 to 448 s each on 16 vCPUs (AMD EPYC).", "r²SCAN+rVV10 single point on a slab in our DFT code, with a search for lower electronic states, 2 runs (64 to 85 atoms): 115 to 290 s each on 16 vCPUs (AMD EPYC).", "optB88-vdW single point on a slab in our DFT code, with a search for lower electronic states, 2 runs (64 to 85 atoms): 35 to 73 s each on 16 vCPUs (AMD EPYC).", "RPBE single point on a slab in our DFT code, with a search for lower electronic states, 2 runs (64 to 85 atoms): 31 to 66 s each on 16 vCPUs (AMD EPYC).", "searches for saddles and their ends with a learned potential, and not DFT (85 atoms): 14 s on one shared H100.", "rev-vdW-DF2 force constants of an adsorbate by finite differences in our DFT code, 4 runs (85 atoms): 726 to 836 s each on 16 vCPUs (AMD EPYC)."]}